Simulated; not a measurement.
{"formula": "Cu12Sb3AsS16", "space_group": "Amm2", "property": "surface energy and work function", "of": {"face": "(1 0 0)", "terminations": ["CuSbS2, with S at 1.81 Å, 2 Cu at 1.91 Å, S at 2.01 Å, CuSbS2 at 3.82 Å and Cu2S2 at 5.73 Å beneath it as cut", "S, with 2 Cu at 0.10 Å, S at 0.21 Å, CuSbS2 at 2.01 Å and Cu2S2 at 3.93 Å beneath it as cut"]}, "method": {"name": "r²SCAN on a slab", "program": "dft", "known_error": "In our r²SCAN tests, work functions were 0.2 eV too low on average and up to 0.7 (37 faces of 16 crystals), and five elements' mean surface energies within 21% of measurement; compounds' are untested."}, "notes": ["The surface stress is rough: in our test on one face of a metal, it went from 0.8 to 1.9 N/m with the mesh and the thickness.", "The cut breaks 7.4 Cu–S (2.28 to 2.29 Å) and 2.5 Sb–S (2.44 Å) bonds per nm², for the two new faces together.", "The slab's two sides differ, so its energy and stress are their means, and any pair of numbers is in the order of the terminations.", "The slab is bare and stoichiometric. A learned potential (PET-OMat) chose its cut and starting positions, from which r²SCAN relaxed it, with its middle held. A reconstruction may have been missed, and no other thickness was tried.", "The values leave out spin–orbit coupling.", "The remaining notes are on the crystal's structure and ground state.", "r²SCAN puts Cu's and Ag's filled d levels too high, so such a compound's gap is typically 0.6 to 1.1 eV too narrow, and can close."], "caution": "Some of these results are doubtful; see the notes after them.", "structure": {"cell": {"a": 15.115, "b": 7.553, "c": 10.681}, "sites": [["Cu", "2a", 0, 0, 0.0002], ["Cu", "2b", 0.5, 0, 0], ["Cu", "4c", 0.2559, 0, 0.4985], ["Cu", "8f", 0.1261, 0.2489, 0.2496], ["Cu", "8f", 0.379, 0.2481, 0.2489], ["Sb", "2a", 0, 0, 0.4998], ["Sb", "4c", 0.2506, 0, 0.9996], ["As", "2b", 0.5, 0, 0.4979], ["S", "4c", 0.1194, 0, 0.8684], ["S", "4c", 0.1332, 0, 0.37], ["S", "4c", 0.3783, 0, 0.3711], ["S", "4c", 0.3809, 0, 0.8673], ["S", "4d", 0, 0.2384, 0.1327], ["S", "4e", 0.5, 0.2515, 0.1215], ["S", "8f", 0.2521, 0.2392, 0.6321]], "relaxed_in": "r²SCAN", "starting_structure": "a calculated one from the Materials Project", "slab": {"atoms": 32, "thickness_A": 15.1, "surface_cell": {"a": 6.54, "b": 6.54, "gamma": 109.5}}}, "values": {"mean_surface_energy_J_per_m2": 0.35, "work_function_eV": [5.36, 5.58], "mean_tensile_surface_stress_averaged_over_directions_N_per_m": 0.7, "outer_atoms_move_out_from_slab_middle_A": [{"Cu": -0.49, "Sb": 0.18, "S": 0.02}, {"S": -0.01}]}, "ground_state": {"method": "r²SCAN", "program": "dft", "energy_above_hull_meV_per_atom": 19, "magnetic_order": "none"}, "notes_on_the_results": {"notes": ["The atoms of so soft a crystal can stay where the learned potential left them, with forces under the limit, so the outer atoms' moves are unsure.", "Another cut of this face gives 0.33 J/m², as the mean of its two sides."]}, "run_times": {"this_property": ["The learned potential PET-OMat, first guess at the structure, which DFT may not use (32 atoms): 11 s on 4 vCPUs (AMD EPYC).", "The learned potential PET-OMat, screening and relaxations of candidate slabs, 4 runs: from 82 s (at most 112 atoms, 1 face) to 7.5 min (at most 166 atoms, 3 faces) on 16 vCPUs (AMD EPYC), summing to 16 min.", "r²SCAN relaxation in a fixed cell, 5 runs (cell with vacuum): from 56 s (32 atoms, 36 k-points, 5 steps) to 3.3 min (96 atoms, 12 k-points, 6 steps) on 16 vCPUs (AMD EPYC), summing to 9.0 min.", "r²SCAN single point, 8 runs: from 52 s (32 atoms, 81 k-points, cell with vacuum) to 3.5 min (96 atoms, 24 k-points, cell with vacuum) on 16 vCPUs (AMD EPYC), summing to 15 min.", "Together these used 11 vCPU-hours.", "These runs were for 5 cuts of its faces together."]}}